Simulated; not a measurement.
{"molecule": "IrO2H2", "what": "The cross section and rate for the ionisation of dihydridodioxoiridium by electrons, with its polarisability, in the gas", "formula": "H2IrO2", "about": "Each species is calculated as one molecule in vacuum, in its lowest form found. Molecules are chosen to fill series, and some have never been made.", "series": ["The ions of MO2H2, in the gas", "The ions of IrO2X2, in the gas", "The ions of IrOₙH2, in the gas", "The ions of IrO2Hₙ, in the gas"], "method": {"structure": "The lowest form found of the neutral, a doublet, from starts that the learned potential OrbMol-v2 proposed. It was relaxed in ωB97X-D3(BJ), in PySCF.", "cross_section": "The binary-encounter-Bethe (BEB) model of Kim and Rudd (Phys. Rev. A 50, 3954), a formula with no fitted constant, on the binding and kinetic energies of Hartree–Fock orbitals from PySCF 2.15.1. Those are in def2-TZVP. The level with the largest share (99%) of the orbital that ωB97X-D3(BJ)'s ion lacks is moved to ωB97M-V's vertical ionisation energy, as is any that lies above that, and the others keep Hartree–Fock's energies, which are often too deep. The rates depend strongly on those levels, so they're rougher than the peak. It's the total over all the ions that a collision gives, but leaves out excitation followed by autoionisation. Orbitals of like energies are listed together. Atoms beyond Ne have that basis uncontracted, and SBKJC core potentials, after Huo and Kim (Chem. Phys. Lett. 319, 576). Ionisation from those cores is left out.", "on_G₀W₀'s_levels": "The same sum, on ωB97X-D3(BJ)'s orbitals in that basis, with their binding energies from PySCF's G₀W₀ (density-fitted, by analytic continuation), and with no level moved. Each estimates a band of the photoelectron spectrum, without spin–orbit coupling, though beyond about 20 eV a real band often breaks up into satellites. Levels that DFT puts deeper than 40 eV only keep DFT's energies, and are marked so. A level's make-up is Löwdin's, in the free atoms' orbitals. Each spin has levels of its own, which only roughly stand for the ion's multiplets.", "dipole_and_polarisability": "ωB97M-V without its VV10 term, in PySCF, with all electrons in x2c-TZVPPall and diffuse functions. The polarisability is the electronic part alone, from the dipole in small static fields."}, "checks_against_measurements": ["On 1 measured peak cross section of a transition metal's compound, BEB on Hartree–Fock's levels is off by 0.30 Å² (2.0%), but that is too few to judge. BEB on G₀W₀'s levels is off by 9.7%.", "The rates, and the cross sections away from the peak, aren't checked.", "On 23 measured first photoelectron bands of transition metals' compounds (mostly closed shells), G₀W₀ is off by a mean of 0.25 eV (2.6%) and at most 0.7 eV, which passes the limit of 5% that was set beforehand. Their deeper levels aren't checked.", "On 16 measured polarisabilities (of hydrides, halides, three metallocenes and OsO4), ωB97M-V is off by a mean of 0.31 Å³ (3.6%), which passes the limit of 6% that was set beforehand, as do its trends. It had no case like this one, so this counts as unchecked."], "doubts": ["Some of these results are doubtful; see the notes after them."], "vertical_ionisation_energy_eV": {"ωB97M-V": 9.79, "PBE0-D3(BJ)": 9.72, "r²SCAN-D4": 9.49, "B2GP-PLYP-D3(BJ)": 8.96, "CCSD(T)": 9.21}, "Hartree–Fock_orbitals_[binding_eV,kinetic_eV,electrons]": [[10.6, 38.1, 1], [12.4, 57.3, 1], [12.5, 78.0, 1, "moved to the ionisation energy"], [13.4, 63.6, 1], [13.7, 62.0, 1], [15.0, 66.6, 1], [15.4, 50.6, 1], [15.5, 30.4, 1], [15.6, 45.1, 1], [16.0, 47.2, 1], [16.5, 43.1, 1], [16.9, 57.8, 1], [17.0, 40.6, 1], [17.3, 61.1, 1], [18.0, 60.5, 2], [18.5, 56.0, 1], [19.1, 60.1, 1], [19.9, 59.1, 1], [33.6, 81.1, 1], [34.9, 76.0, 1], [36.4, 85.4, 1], [37.4, 81.1, 1], [70.9, 60.3, 5], [72.1, 59.9, 1], [118.7, 46.0, 2], [561.6, 794.7, 4]], "BEB_cross_section_Å²": {"10 eV": 0.00745, "12 eV": 0.156, "15 eV": 0.555, "20 eV": 1.91, "30 eV": 4.45, "50 eV": 6.79, "70 eV": 7.55, "100 eV": 7.72, "200 eV": 6.63, "500 eV": 4.15, "1000 eV": 2.59}, "its_peak": {"eV": 92, "Å²": 7.74}, "BEB_rate_coefficient_for_Maxwellian_electrons_m³_per_s": {"kT = 2 eV": {"value": 9.8e-17, "with_the_methods'_highest_and_lowest_ionisation_energies": [9.8e-17, 1.2e-16]}, "kT = 3 eV": {"value": 9.1e-16, "with_the_methods'_highest_and_lowest_ionisation_energies": [9.1e-16, 1e-15]}, "kT = 5 eV": {"value": 7e-15, "with_the_methods'_highest_and_lowest_ionisation_energies": [7e-15, 7.5e-15]}, "kT = 10 eV": {"value": 4.3e-14, "with_the_methods'_highest_and_lowest_ionisation_energies": [4.3e-14, 4.4e-14]}}, "on_G₀W₀'s_levels": {"G₀W₀_levels_[binding_eV,kinetic_eV,electrons,make-up]": [[9.4, 77.5, 1, "57% O 2p, 42% Ir 5d"], [11.1, 59.3, 1, "53% O 2p, 40% Ir 5d"], [11.3, 60.6, 1, "53% O 2p, 41% Ir 5d"], [11.7, 49.4, 1, "80% O 2p"], [12.2, 65.6, 1, "98% O 2p"], [12.5, 66.5, 1, "98% O 2p"], [13.2, 55.9, 1, "80% O 2p"], [13.8, 50.7, 2, "49% Ir 5d, 31% O 2p"], [14.5, 53.5, 1, "55% Ir 5d, 45% O 2p"], [15.0, 41.7, 2, "36% O 2p, 34% H 1s"], [15.5, 61.9, 1, "49% O 2p, 42% Ir 5d"], [15.7, 44.5, 2, "64% Ir 5d, 26% H 1s"], [15.8, 62.4, 1, "50% O 2p, 42% Ir 5d"], [15.9, 56.4, 1, "57% Ir 5d, 42% O 2p"], [16.4, 54.6, 2, "45% Ir 5d, 35% O 2p"], [28.6, 83.7, 1, "88% O 2s"], [29.5, 81.6, 2, "83% O 2s"], [30.3, 79.8, 1, "78% O 2s"], [63.2, 60.8, 4, "98% Ir 5p", "DFT's"], [64.2, 60.2, 2, "97% Ir 5p", "DFT's"], [106.8, 46.9, 2, "97% Ir 5s", "DFT's"], [524.6, 793.9, 4, "100% O 1s", "DFT's"]], "BEB_cross_section_Å²": {"10 eV": 0.0247, "12 eV": 0.173, "15 eV": 0.857, "20 eV": 2.82, "30 eV": 5.69, "50 eV": 8.27, "70 eV": 9.04, "100 eV": 9.14, "200 eV": 7.73, "500 eV": 4.79, "1000 eV": 2.97}, "its_peak": {"eV": 88, "Å²": 9.18}, "BEB_rate_coefficient_for_Maxwellian_electrons_m³_per_s": {"kT = 2 eV": 1.4e-16, "kT = 3 eV": 1.3e-15, "kT = 5 eV": 9.8e-15, "kT = 10 eV": 5.6e-14}, "agreement": "Its first level, at 9.39 eV, is 4% below ωB97M-V's vertical ionisation energy without its spin–orbit shift. Its peak is 19% above that on Hartree–Fock's levels, and its rate at kT = 3 eV is 45% above theirs."}, "in_ωB97M-V": {"dipole_moment_D": 1.92, "mean_polarisability_Å³": 6.7}, "atoms_in_ωB97X-D3(BJ)_Å": "Ir 0.000 0.000 0.000; O -1.614 -0.528 -0.187; O 0.821 0.628 1.360; H 0.352 0.902 -1.230; H 0.929 -1.067 -0.668", "notes_on_the_results": {"doubts": ["ωB97M-V is 0.58 eV from CCSD(T) for the vertical ionisation energy, so the main value is unsure."]}, "run_times": ["ωB97X-D3(BJ) relaxations of a neutral species, with its vibrations, and its single points in four functionals and with spin–orbit coupling, and its ions at that structure, its Hartree–Fock orbitals and its dipole in small fields, in PySCF (5 atoms): 457 s on 4 vCPUs (AMD EPYC).", "ωB97X-D3(BJ) single points of a neutral and its cation, with the neutral's Hartree–Fock orbitals and G0W0 levels, in PySCF (5 atoms): 15 s on 4 vCPUs (AMD EPYC)."]}